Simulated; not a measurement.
{"formula": "GaAl2N3", "space_group": "Cm", "property": "point defect", "of": {"defect": "N on Ga's site", "site": ["Ga", "2a", 0, 0, 0]}, "method": {"name": "r²SCAN supercell at one k-point, searched from several starting structures in PBEsol, corrected for its size, and set against HSE06's band edges", "program": "VASP 6.6.1, with our DFT code for the band edges and the permittivity, and pydefect 0.10.1 for the correction", "known_error": "This sort of defect wasn't checked systematically, but donors' levels deeper than 0.1 eV were 0.4 eV from measured ones on average, and anion vacancies' 0.6 eV; formation energies were 0.5 eV off for Schottky and Frenkel pairs, nearly all in halides, and a like calculation of neutral oxygen vacancies was 0.8 eV off."}, "notes": ["N₂ is taken as no richer than at 1000 K and 1 bar, and all else is at 0 K.", "The remaining notes are on the crystal's structure and ground state.", "The gap in r²SCAN is typically 20 to 30% too narrow, by our tests."], "caution": "Some of these results are doubtful; see the notes after them.", "values": {"host_band_gap_eV": 4.68, "stable_charges": null, "transition_levels": [{"charges": "+2/+1", "above_valence_band_eV": 0.94, "below_conduction_band_eV": 3.74}, {"charges": "+1/0", "above_valence_band_eV": 2.31, "below_conduction_band_eV": 2.37}, {"charges": "0/-1", "above_valence_band_eV": 2.76, "below_conduction_band_eV": 1.92}, {"charges": "-1/-2", "above_valence_band_eV": null, "below_conduction_band_eV": null}, {"charges": "-2/-3", "above_valence_band_eV": null, "below_conduction_band_eV": null}], "formation_energy_with_fermi_level_at_valence_band_top_eV": {"+2": 5.7, "+1": 6.65, "0": 8.96, "-1": 11.73, "-2": null, "-3": 19.12, "-4": 24.49}, "formation_energy_with_fermi_level_in_mid_gap_eV": 8.96, "growth_for_these_energies": {"favours_the_defect": "most", "chemical_potentials_from_elements_at_0_K_eV": {"N": -1.03, "Ga": -0.28}, "in_equilibrium_with": ["the phases into which the crystal would decompose, in its place", "N₂ gas at 1000 K and 1 bar", "solid AlN from the Materials Project"]}, "opposite_growth": {"chemical_potentials_from_elements_at_0_K_eV": {"N": -1.31, "Ga": 0.0}, "in_equilibrium_with": ["the phases into which the crystal would decompose, in its place", "elemental Ga", "solid AlN from the Materials Project"], "adds_to_formation_energy_eV": 0.55}, "unpaired_electrons": {"+2": 0, "+1": 1, "0": 0, "-1": 1, "-2": 0, "-3": 1}, "capture_of_a_carrier": {"charge_before": 1, "captures": "electron", "zero_phonon_line_eV": 2.37, "relaxation_energy_eV": 0.76, "mean_phonon_energy_meV": 69, "huang_rhys_factor": 11.0, "classical_barrier_to_nonradiative_capture_eV": 0.85, "emission_peak_if_radiative_eV": 1.61, "emission_width_at_300_K_eV": 0.58}}, "structure": {"cell": {"a": 11.475, "b": 3.131, "c": 7.414, "beta": 104.81}, "sites": [["Ga", "2a", 0, 0, 0], ["Ga", "2a", 0.3325, 0, 0.6641], ["Al", "2a", 0.0556, 0, 0.6086], ["Al", "2a", 0.3866, 0, 0.2773], ["Al", "2a", 0.6655, 0, 0.3325], ["Al", "2a", 0.7208, 0, 0.945], ["N", "2a", 0.1281, 0, 0.8691], ["N", "2a", 0.1785, 0, 0.4785], ["N", "2a", 0.4621, 0, 0.5367], ["N", "2a", 0.5144, 0, 0.1574], ["N", "2a", 0.7913, 0, 0.2067], ["N", "2a", 0.8451, 0, 0.8202]], "relaxed_in": "r²SCAN", "starting_structure": "a calculated one from the Materials Project"}, "ground_state": {"method": "r²SCAN", "program": "our DFT code", "energy_above_hull_meV_per_atom": 6, "magnetic_order": "none"}, "notes_on_the_results": {"notes": ["Charges from +2 to −4 were calculated, in a supercell of 96 atoms whose images lie 9.7 Å apart. There, at one mean-value k-point, away from Γ, VASP relaxed 26 defect structures with PBEsol, and then, with r²SCAN, the best at each charge that the defect held. A relaxation stops, often at its first step in the second functional, once it is predicted to gain under 4 meV more in the first or 8 meV in the second, and that gain is counted. One that runs out of steps may have up to 50 meV left. The size correction (after Kumagai and Oba) uses a static permittivity of 8.3 to 9.5 by axis. Of two sites it is on the one that is lowest at a charge of +2, by 0.03 eV in PBEsol. Its other charges were started only there, and on another site its levels may differ.", "Aligned by the mean electrostatic potential, HSE06's valence-band top lies 0.63 eV below r²SCAN's, and its conduction-band bottom 0.16 eV above r²SCAN's, whose gap is 3.89 eV with the supercell's settings. Unless it is said below, a deep level stays put while those edges move, so its depth changes by that edge's shift.", "At a charge of +2, it has 4 N at 1.53 to 1.61 Å, where Ga had 4 N at 1.93 to 1.96 Å. At a charge of +1, with one unpaired electron and 79% of the atoms' spin on two N, it has 3 N at 1.49 Å, where Ga had 4 N at 1.93 to 1.96 Å (of which 1 N is now 2.42 Å away), and lies 0.3 Å off the site. At a charge of 0, it has 3 N at 1.54 Å, where Ga had 4 N at 1.93 to 1.96 Å (of which 1 N is now 2.66 Å away), and lies 0.3 Å off the site. At a charge of −1, with one unpaired electron and 64% of the atoms' spin on one N, it has 2 N at 1.47 Å, where Ga had 4 N at 1.93 to 1.96 Å (of which 2 N are now 2.52 to 3.01 Å away), and lies 1.0 Å off the site. At a charge of −3, with one unpaired electron and 65% of the atoms' spin on one N, it has 1 N at 1.41 Å, where Ga had 4 N at 1.93 to 1.96 Å (of which 3 N are now 2.59 to 3.24 Å away), and lies 1.4 Å off the site.", "These energies put the crystal 6 meV per atom above its competing phases of other formulas, which is within the functional's error, so it is taken as level with them, which narrows the chemical potentials' range or fixes them.", "At a charge of +1 the defect can capture an electron from the conduction-band bottom, which frees 2.37 eV. The atoms then move, by 1.8 amu^½ Å in mass-weighted distance, and give 0.76 eV to phonons, so the emission peaks at 1.61 eV. Of that relaxation, 0.19 eV is the correction for the cell's size, mostly for the ions' polarisation beyond it. The motion and its forces are only those within the cell. By the forces that set off that motion, the phonons' mean energy is 69 meV, and so the Huang–Rhys factor is 11. That makes the band 0.54 eV wide at half its height in the cold, and 0.58 eV at 300 K. The two states' parabolas cross 0.85 eV up, which is the classical barrier to capture without light. Any error in HSE06's gap passes into these energies. Stiff modes rule the phonons' mean energy, so the Huang–Rhys factor is a lower bound. In our tests in GaN, this method's emission peaks were 0.15 to 0.9 eV too low.", "The closed shell at a charge of −2 came out unstable beside a stable open one, from whose structure it wasn't started. So a lower form or spin of it may have been missed, and its energy and levels aren't settled.", "These numbers aren't settled, and are only for information. The charges that came out stable are +2, +1, 0, −1 and −3. With the Fermi level at the valence-band top, the formation energy came out at 15.56 eV at a charge of −2. Counted from the valence-band top, the runs put the level (−1/−3) at 3.70 eV.", "The size correction reaches 3.6 eV, so the energy at a charge of −3 and −4 is less sure. Its structure at a charge of −2 isn't described here, and may differ by bonds that are broken or made. Only the nearest neighbours are listed, so longer bonds may be left out. HSE06 often makes so wide a gap too narrow, by a few tenths of an eV or, in the widest, by over 2 eV, so levels may lie further from one edge or both than is given, and one just inside the true gap may be missed. The edges' error also passes into the formation energies of charged states, and of those with a shallow or localised carrier."]}, "run_times": {"this_property": ["Our DFT code, r²SCAN single point (12 atoms, 81 k-points): 15 s on 4 vCPUs (AMD EPYC 7R13).", "Our DFT code, HSE06 single point (12 atoms, 48 k-points): 28 s on 16 vCPUs (AMD EPYC).", "Our DFT code, r²SCAN single point with band energies (12 atoms, 162 k-points, bands at 4 k-points): 13 s on 4 vCPUs (AMD EPYC).", "Our DFT code, r²SCAN DFPT Γ-point phonons, permittivity and Born charges with their ground state (12 atoms, 81 k-points, further k-points of its own for the field's response): 54 s on 4 vCPUs (Intel Xeon 6975P-C).", "pydefect, finite-size charge corrections, 28 runs: 2 to 4 s each on 4 vCPUs (AMD EPYC), summing to 76 s.", "Its runs, timed or not, include those on the perfect crystal, and any on an element, but not those behind its hull of competing phases."]}}